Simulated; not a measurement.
{"formula": "LiTi(CO3)(PO4)", "space_group": "P2_1", "property": "effective masses", "method": {"name": "r²SCAN without spin–orbit coupling or phonons, as the bare bands' conductivity masses, averaged over each edge's carriers at 300 K", "program": "The DFT code and BoltzTraP2 26.3.1"}, "notes": ["A carrier's mass is the harmonic mean over directions.", "The distance to the next band is the least at one k-point, among the states within 0.1 eV of the edge.", "A density-of-states mass gives the effective density of states at 300 K, and can lie under the conductivity mass where a band isn't parabolic.", "Values are capped at 50 mₑ. A heavier mass is only rough, and the interpolation's noise can make it far too light.", "Coordinates of k are in the reciprocal axes of the conventional cell.", "The remaining notes are on the crystal's structure and ground state.", "In a wide-gap oxide of Ti, V, Nb, Ta, Mo or W, the gap in r²SCAN is typically 0 to 15% below the measured edge of absorption, by our tests."], "caution": "Some of these results are doubtful; see the notes after them.", "values": {"electron_mass_mₑ": 7.5, "electron_masses_by_direction_mₑ": {"along b": 3.5, "along a": 9.2, "normal to the ab plane": "over 50"}, "electron_density_of_states_mass_mₑ": 17, "effective_density_of_conduction_states_at_300_K_per_cm3": 1.7e+21, "conduction_bottom_at": "near k = (0.4, 0.45, −0.11)", "distance_to_the_next_conduction_band_eV": 0.0, "hole_mass_mₑ": 21, "hole_masses_by_direction_mₑ": {"along b": 13, "at 13° from a": 25, "at 13° from the normal to the ab plane": 37}, "hole_density_of_states_mass_mₑ": 13, "effective_density_of_valence_states_at_300_K_per_cm3": 1.2e+21, "valence_top_at": "Γ", "distance_to_the_next_valence_band_eV": 0.0}, "structure": {"cell": {"a": 5.649, "b": 6.268, "c": 8.445, "beta": 93.9}, "sites": [["Li", "2a", 0.254, 0, 0.3379], ["Ti", "2a", 0.2085, 0.3928, 0.8375], ["C", "2a", 0.2567, 0.346, 0.5544], ["P", "2a", 0.2643, 0.8941, 0.9589], ["O", "2a", 0.0528, 0.3789, 0.6166], ["O", "2a", 0.13, 0.8991, 0.1113], ["O", "2a", 0.1974, 0.6969, 0.8593], ["O", "2a", 0.1968, 0.0899, 0.8582], ["O", "2a", 0.2851, 0.2829, 0.4205], ["O", "2a", 0.4306, 0.3818, 0.6651], ["O", "2a", 0.4687, 0.3938, 0.9935]], "relaxed_in": "r²SCAN", "starting_structure": "a calculated one from the Materials Project"}, "ground_state": {"method": "r²SCAN", "program": "dft", "energy_above_hull_meV_per_atom": 46, "magnetic_order": "none"}, "notes_on_the_results": {"notes": ["Electrons, whose edge lies at a point near k = (0.4, 0.45, −0.11): 3.46 mₑ along b, 9.16 along a and 280 normal to the ab plane, with a harmonic mean of 7.47. Their density-of-states mass, with all bands and valleys, is 16.6 mₑ. At the edge's own wavevector, the next band lies 0.02 eV higher. Among the states within 0.1 eV of the edge, that vertical distance falls to zero.", "HSE06 puts the valence top near k = (0.12, 0, 0.15), so the holes' masses may differ from these."], "on_the_method": {"known_error": "We have no test on bands as narrow as its electrons' and holes', whose masses depend strongly on the functional, and whose real carriers often hop as small polarons."}}, "run_times": {"this_property": ["r²SCAN single point with band energies, 6 runs (22 atoms, 36 k-points): from 16 s (bands at 57 k-points) to 63 s (bands at 320 k-points) on 16 vCPUs (Intel Xeon), summing to 3.0 min.", "r²SCAN single point with band energies (22 atoms, 36 k-points, bands at 2 k-points): 15 s on 4 vCPUs (Intel Xeon).", "BoltzTraP2, band interpolation and Boltzmann transport (22 atoms, 10 bands, 630 irreducible k-points): 25 s on 4 vCPUs (AMD EPYC).", "Together these used 51 vCPU-minutes."]}}